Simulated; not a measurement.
{"material": "amorphous ZrSiO₄", "defect": "interstitial H", "method": "These results are calculated by density functional theory, in the hybrid HSE06 unless a key names another functional. The film is modelled by 6 periodic cells, with no surface, which were chosen from 8 for a low energy, a wide gap and few dangling bonds. First the learned potential PET-MAD-S 1.6 quenched them from the melt at about 70 K/ps, with springs to keep hot anions from pairing. r²SCAN then aged each by keeping whichever of over 100 local disturbances lowered it, and r²SCAN+rVV10 relaxed it to zero stress. Plain r²SCAN then relaxed its atoms once more. Each site is a random hollow of a cell. The film only relaxes about the defect, and isn't melted or annealed with it, so an impurity that was there during growth may be bonded otherwise. The search can move the defect by a bond or more, and to another place at each charge. Our plane-wave PAW DFT code relaxed each charge at fixed volume and spin, first in r²SCAN (500 eV) from distorted starts and from the neighbouring charges' structures, and then in HSE06 (450 eV) from the best of those, at Γ. Spin–orbit coupling and zero-point motion are left out. Charged cells have Kumagai and Oba's correction, and vertical levels that of Gake et al., both in our own code, with the film's dielectric constants from perturbation theory in r²SCAN, at Γ in one to three of its cells.", "known_error": "In our tests, mostly on vacancies, H and main-group guests in oxides and nitrides, a site's thermodynamic level in HSE06 moved by 0.05 eV in VASP at the same structures (root mean square), by 0.2 in a cell four times as large, and by 0.2 with 60% more starts, which moved a mean of six sites by 0.1. Most hardly moved, and a few by 1 eV or more. Those starts moved HSE06's vertical levels by 0.4 eV, and formation energies in both HSE06 and r²SCAN by 0.2, apart from two sites in Si₃N₄. Where we compared them, HSE06's gaps of such cells lay from about 1.5 eV under measured ones (SiO₂ and AlN) to about 1 over (Nb₂O₅), so whether a level near an edge is in a real film's gap isn't settled.", "check_against_measurements": "In HSE06, eleven vertical levels in amorphous oxides were 0.9 eV from measured absorption, photoemission and detrapping energies (root mean square), which misses our bar of 0.6, though an absorption also has the attraction that these leave out. The error in a change was 1.2 eV, against 2.1 for predicting none. HSE06's thermodynamic levels in two silicate glasses failed against redox potentials in melts: under 80% of pairs were in order, and changes were worse than predicting none. A melt compensates each charge and these cells don't, and the errors follow the defect's charge, by about 1 eV for each unit.", "definitions": "A level is the Fermi level at which two relaxed charges are equal in energy, whatever barrier lies between them. A vertical level keeps the atoms of its first charge, and has no attraction between electron and hole. Each method's edges are its own highest filled and lowest empty levels of the same cell with nothing added. They can be tail states, and they and the film's own traps can lie on the miscoordinated atoms that a fast quench leaves. U is the level at which a charge gains an electron less that at which it loses one. It is given only at sites where every carrier is on or beside the defect, so its mean needn't be the difference of the mean levels. A carrier counts as spread if under about half of it lies in a sphere of 15 atoms' volume. So small a cell can't hold a shallow, hydrogen-like state. A state with no unpaired electron is spin-restricted. Each method has its own state of each charge, which is the lowest that it found, except that one with a spread carrier has to be 0.7 eV lower to count, and one with a carrier trapped elsewhere 0.5 eV. Charges that weren't tried can be lower, as the film itself can trap further carriers. A bond is any contact within 0.45 Å of the covalent radii's sum that no third atom bridges at over 80°. Formation energies have the Fermi level at the method's own valence edge, and exchange atoms with H₂ molecules. They leave out what the glass itself gained, where undoing the defect shows a gain. An atom's spin or share is that in its Voronoi cell.", "charges_tried": ["+1", "0", "−1"], "site": "6 of 6", "place_angstrom": [11.33, 6.69, 11.77], "the_host_cells_atoms_by_number_of_bonds_in_r2scan": {"O": {"2": 35, "3": 34, "4": 3}, "Si": {"4": 18}, "Zr": {"5": 2, "6": 10, "7": 6}}, "structure_before_relaxing_made_from_the_r2scan_host": {"lattice_angstrom": [[11.493, 0.127, -0.229], [0.129, 11.53, 0.532], [-0.223, 0.533, 11.874]], "positions_angstrom": {"O1": [0.69, 11.19, 5.48], "O2": [3.76, 3.92, 1.26], "O3": [10.2, 10.14, 3.83], "O4": [6.95, 8.45, 7.84], "O5": [6.27, 6.02, 8.61], "O6": [3.19, 11.39, 8.85], "O7": [3.93, 5.15, 7.48], "O8": [8.71, 8.94, 1.39], "O9": [8.44, 11.08, 5.5], "O10": [2.68, 10.1, 6.4], "O11": [10.08, 3.16, 7.82], "O12": [5.23, 7.72, 4.8], "O13": [10.98, 7.57, 9.25], "O14": [10.46, 5.07, 10.06], "O15": [11.54, 8.64, 5.4], "O16": [4.95, 1.86, 7.53], "O17": [3.82, 9.1, 10.24], "O18": [7.54, 11.36, 7.92], "O19": [10.24, 3.72, 0.63], "O20": [3.02, 7.05, 5.9], "O21": [3.48, 1.28, 5.2], "O22": [6.88, 4.84, 4.14], "O23": [6.75, 7.47, 2.42], "O24": [1.28, 9.05, 11.17], "O25": [6.57, 9.98, 9.75], "O26": [8.97, 4.36, 5.8], "O27": [11.13, 8.78, 13.45], "O28": [5.29, 3.03, 3.14], "O29": [2.55, 6.64, 0.9], "O30": [4.29, 5.33, 4.16], "O31": [8.18, 4.93, 10.75], "O32": [4.55, 6.66, 10.72], "O33": [1.39, 9.73, 3.57], "O34": [9.21, 3.63, 3.26], "O35": [4.28, 10.37, 4.34], "O36": [6.21, 10.03, 1.52], "O37": [0.1, 1.9, 9.8], "O38": [2.37, 0.59, 2.05], "O39": [9.17, 9.41, 8.63], "O40": [11.55, 9.71, 7.76], "O41": [2.96, 7.49, 3.36], "O42": [4.43, 7.83, 7.79], "O43": [8.82, 8.46, 5.57], "O44": [0.95, 11.07, 9.72], "O45": [5.23, 10.45, 7.42], "O46": [7.61, 9.39, 3.67], "O47": [5.19, 3.4, 5.66], "O48": [7.07, 6.38, 6.16], "O49": [8.57, 1.82, 6.14], "O50": [11.35, 6.31, 6.96], "O51": [7.18, 7.32, 10.57], "O52": [2.22, 6.84, 8.62], "O53": [2.78, 11.99, 0.08], "O54": [0.15, 0.36, 0.32], "O55": [9.56, 6.41, 0.81], "O56": [5.38, 3.83, 9.91], "O57": [4.55, 0.02, 10.54], "O58": [10.07, 11.45, 10.59], "O59": [1.4, 2.62, 0.62], "O60": [7.43, 3.57, 7.74], "O61": [6.29, 3.94, 0.83], "O62": [5.07, 1.53, 1.05], "O63": [3.18, 9.65, 1.08], "O64": [9.4, 2.46, 10.74], "O65": [1.08, 3.78, 8.33], "O66": [8.83, 6.71, 8.18], "O67": [0.55, 1.43, 7.18], "O68": [9.76, 8.74, 11.14], "O69": [8.99, 6.11, 3.79], "O70": [1.56, 5.66, 10.85], "O71": [0.67, 4.98, 2.42], "O72": [6.17, 1.0, 5.34], "Si73": [4.84, 1.78, 5.86], "Si74": [0.12, 2.5, 8.3], "Si75": [5.39, 4.18, 4.24], "Si76": [7.24, 8.97, 2.07], "Si77": [8.52, 4.61, 4.3], "Si78": [9.54, 4.05, 10.99], "Si79": [10.55, 1.3, 10.58], "Si80": [7.65, 9.83, 8.53], "Si81": [5.1, 3.08, 1.51], "Si82": [3.36, 6.64, 7.47], "Si83": [7.32, 6.81, 7.65], "Si84": [8.76, 3.23, 6.93], "Si85": [0.22, 9.81, 4.7], "Si86": [9.93, 8.02, 0.87], "Si87": [7.61, 0.58, 5.95], "Si88": [3.86, 6.85, 4.49], "Si89": [8.87, 9.81, 4.64], "Si90": [1.6, 1.04, 0.66], "Zr91": [2.65, 11.39, 4.5], "Zr92": [10.99, 9.79, 9.79], "Zr93": [1.9, 8.35, 1.93], "Zr94": [1.38, 11.11, 7.67], "Zr95": [9.2, 6.89, 10.25], "Zr96": [5.49, 4.02, 8.0], "Zr97": [1.93, 4.5, 0.93], "Zr98": [0.52, 5.55, 8.96], "Zr99": [2.58, 10.75, 10.82], "Zr100": [4.62, 11.22, 1.19], "Zr101": [10.51, 8.03, 7.04], "Zr102": [10.24, 4.96, 2.11], "Zr103": [5.49, 8.12, 9.6], "Zr104": [6.39, 4.79, -0.94], "Zr105": [2.58, 7.43, 10.82], "Zr106": [4.42, 9.31, 6.1], "Zr107": [7.33, 7.28, 4.37], "Zr108": [5.13, 11.56, 9.09], "H109": [11.33, 6.69, 11.77]}}, "gap_in_hse06_ev": 5.68, "gap_in_r2scan_ev": 4.44, "levels": [{"charges": "+1/0", "above_valence_edge_in_hse06_ev": 4.96, "below_conduction_edge_in_hse06_ev": 0.71, "above_valence_edge_in_r2scan_ev": 3.95, "notes_on_hse06": ["Here a carrier lies mainly on the film's atoms beyond the defect's first neighbours at charge 0, in a trap that the film has anyway or that the defect made."]}, {"charges": "0/−1", "above_valence_edge_in_hse06_ev": 3.6, "below_conduction_edge_in_hse06_ev": 2.07, "above_valence_edge_in_r2scan_ev": 2.82, "notes_on_hse06": ["Here a carrier lies mainly on the film's atoms beyond the defect's first neighbours at charge 0, in a trap that the film has anyway or that the defect made."]}, {"charges": "+1/−1", "above_valence_edge_in_hse06_ev": 4.28, "below_conduction_edge_in_hse06_ev": 1.39, "above_valence_edge_in_r2scan_ev": 3.39}], "vertical_levels": [{"from_charge": "−1", "to_charge": "0", "above_valence_edge_in_hse06_ev": 0.55, "below_conduction_edge_in_hse06_ev": 5.12}], "states_in_hse06": [{"charge": "+1", "unpaired_electrons": 0, "carriers": "on or beside the defect", "lowest_of_the_charges_tried_at_fermi_levels": "below 4.28 eV", "formation_energy_in_hse06_ev": -3.61, "formation_energy_in_r2scan_ev": -2.72, "correction_included_in_hse06_ev": 0.17, "bonds_of_the_added_H": "O at 1.00 Å", "other_minima": [{"uncorrected_energy_over_this_in_hse06_ev": 0.23, "unpaired_electrons": 0}], "unpaired_electrons_tried_in_either_method": [0], "starts": {"HSE06": 2, "r²SCAN": 31}, "largest_force_ev_per_angstrom": 0.014, "relaxed_positions_of_atoms_that_moved_over_0.15_angstrom": {"O2": [3.67, 3.71, 1.23], "O38": [2.16, 0.69, 2.18], "O59": [1.22, 2.64, 0.66], "Zr97": [2.03, 4.68, 0.98], "H109": [11.51, 3.47, 12.4]}}, {"charge": "0", "unpaired_electrons": 1, "carriers": "some trapped elsewhere in the film", "formation_energy_in_hse06_ev": 1.36, "formation_energy_in_r2scan_ev": 1.23, "bonds_of_the_added_H": "O at 0.98 Å", "atoms_with_most_spin": [{"atom": "Zr107", "spin": 0.54, "from_the_added_atom_angstrom": 6.1, "bonds": "O at 2.04, O at 2.06, O at 2.18, O at 2.25, O at 2.33, O at 2.52, O at 2.62 Å"}, {"atom": "Zr106", "spin": 0.15, "from_the_added_atom_angstrom": 5.6, "bonds": "O at 1.95, O at 1.96, O at 2.03, O at 2.17, O at 2.25 Å"}], "other_minima": [{"uncorrected_energy_over_this_in_hse06_ev": 1.21, "unpaired_electrons": 1, "carriers": "on or beside the defect"}], "unpaired_electrons_tried_in_either_method": [1], "starts": {"HSE06": 3, "r²SCAN": 27}, "largest_force_ev_per_angstrom": 0.023, "relaxed_positions_of_atoms_that_moved_over_0.15_angstrom": {"O2": [3.56, 3.97, 1.25], "O8": [8.71, 9.17, 1.28], "O9": [8.6, 11.26, 5.32], "O11": [10.17, 3.29, 7.68], "O12": [4.91, 7.64, 4.75], "O14": [10.41, 5.18, 9.94], "O15": [11.68, 8.66, 5.46], "O18": [7.72, 11.19, 7.8], "O19": [10.74, 4.27, 0.6], "O20": [2.81, 6.79, 5.98], "O22": [6.74, 4.91, 4.03], "O23": [6.68, 7.71, 2.38], "O26": [8.89, 4.25, 5.59], "O30": [4.1, 5.22, 4.19], "O31": [8.3, 5.08, 11.04], "O34": [9.06, 3.9, 2.99], "O36": [6.26, 10.28, 1.57], "O39": [9.06, 9.23, 8.91], "O40": [11.37, 9.86, 7.75], "O41": [2.54, 7.19, 3.44], "O43": [8.91, 8.61, 5.67], "O46": [7.74, 9.49, 3.64], "O49": [8.64, 1.78, 6.27], "O55": [9.33, 6.61, 1.04], "O56": [5.56, 3.82, 9.92], "O61": [6.1, 4.06, 0.81], "O62": [4.94, 1.62, 0.94], "O64": [9.6, 2.67, 11.05], "O68": [9.92, 8.68, 11.21], "O69": [8.94, 6.24, 3.84], "O71": [0.77, 5.14, 2.73], "Si76": [7.29, 9.17, 2.06], "Si77": [8.36, 4.75, 4.19], "Si78": [9.72, 4.28, 11.14], "Si81": [4.93, 3.15, 1.46], "Si88": [3.58, 6.7, 4.55], "Zr95": [9.18, 7.03, 10.12], "Zr97": [1.72, 4.45, 0.89], "Zr102": [10.19, 5.34, 2.26], "Zr107": [7.05, 7.49, 4.38], "H109": [12.6, 6.45, 14.85]}}, {"charge": "−1", "unpaired_electrons": 0, "lowest_of_the_charges_tried_at_fermi_levels": "above 4.28 eV", "formation_energy_in_hse06_ev": 4.96, "formation_energy_in_r2scan_ev": 4.05, "correction_included_in_hse06_ev": 0.13, "bonds_of_the_added_H": "Zr at 1.99, Zr at 2.12 Å", "other_minima": [{"uncorrected_energy_over_this_in_hse06_ev": 1.73, "unpaired_electrons": 0, "carriers": "some trapped elsewhere in the film"}], "unpaired_electrons_tried_in_either_method": [0], "starts": {"HSE06": 2, "r²SCAN": 23}, "largest_force_ev_per_angstrom": 0.018, "relaxed_positions_of_atoms_that_moved_over_0.15_angstrom": {"O8": [8.7, 9.22, 1.36], "O9": [8.54, 11.27, 5.36], "O14": [10.41, 4.89, 9.81], "O19": [10.31, 3.48, 0.49], "O23": [6.75, 7.63, 2.45], "O27": [11.14, 8.93, 13.42], "O34": [9.19, 3.95, 3.07], "O36": [6.18, 10.17, 1.6], "O43": [8.79, 8.63, 5.68], "O55": [9.28, 6.69, 1.35], "O64": [9.29, 2.4, 10.57], "O69": [8.94, 6.36, 4.07], "Si76": [7.26, 9.12, 2.1], "Si77": [8.56, 4.8, 4.24], "Si78": [9.55, 3.97, 10.86], "Si86": [9.87, 8.15, 0.98], "Zr102": [10.26, 5.0, 1.71], "H109": [10.55, 6.31, 11.68]}}]}